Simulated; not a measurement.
{"formula": "HfRu2Zn", "space_group": "P4/mmm", "property": "Mössbauer parameters", "of": {"nucleus": "99Ru"}, "method": {"name": "r²SCAN", "program": "dft", "known_error": "In our tests its isomer shifts missed 11 measured ones by 0.06 mm/s on average, of a range of 1.9."}, "notes": ["The parameters are for atoms at rest. Velocities are for the γ ray of 89.4 keV. The coupling is eQVzz, for the excited level's tabulated quadrupole moment Q of +231 mb (Stone, IAEA, INDC(NDS)-0833, 2021).", "The isomer shift is against Ru metal, from the density at the nucleus by a straight line that is fitted to the measured shifts of 11 sites. Four of those are complex ions, which we calculated in salts of our own choice. We haven't compared this nucleus's calculated couplings with measured ones.", "Spin–orbit coupling is left out, which can move the gradients at and beside Hf. In our tests it moved some heavy elements' by next to nothing, and Bi's in Bi₂Se₃ by over half."], "structure": {"cell": {"a": 3.188, "c": 5.953}, "sites": [["Hf", "1a", 0, 0, 0], ["Ru", "2h", 0.5, 0.5, 0.2675], ["Zn", "1b", 0, 0, 0.5]], "relaxed_in": "r²SCAN", "starting_structure": "a calculated one from the Alexandria database"}, "values": {"sites": {"Ru": {"isomer_shift_mm_per_s": -0.32, "quadrupole_coupling_mm_per_s": -0.02, "Vzz_1e21_V_per_m2": -0.26, "asymmetry": 0, "Vzz_axis": "along c (towards a neighbouring Ru)"}}}, "ground_state": {"method": "r²SCAN", "program": "dft", "energy_above_hull_meV_per_atom": 88, "magnetic_order": "none"}, "notes_on_the_results": {"notes": ["By Löwdin's projections, Ru's d orbitals hold 7.60 electrons, and dxy + dx²−y² − (dxz + dyz)/2 − dz² is −0.02, with z along the axis of Vzz. These counts move charge from anions to cations, so they compare only between sites with like neighbours, and to about 0.03 electron. A positive imbalance makes Vzz more positive, but uneven p orbitals, which aren't counted, often outweigh it."]}, "run_times": {"this_property": ["r²SCAN single point with electric field gradients (4 atoms, 16,250 k-points): 19 s on 16 vCPUs (AMD EPYC).", "r²SCAN single point with electric field gradients (4 atoms, 6,498 k-points): 27 s on 4 vCPUs (AMD EPYC).", "r²SCAN single point (4 atoms, 3,468 k-points): 24 s on 4 vCPUs (AMD EPYC).", "Together these used 8.5 vCPU-minutes."]}}